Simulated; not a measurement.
{"formula": "C22H24N2O6", "space_group": "P-1", "property": "refractive index and optical absorption", "method": {"name": "r²SCAN+rVV10 by independent particles, moved to HSE06's gap, without excitons, local fields, phonons or spin–orbit coupling", "program": "dft", "known_error": "In our tests on three crystals of molecules or rare-gas atoms the refractive index was 6 to 9% too high, partly because their relaxed cells are denser than the measured ones."}, "notes": ["Local fields, which are strong in a molecule or a molecular ion, would lower the index most along its bonds, and can halve the birefringence, though they hardly changed a carbonate's.", "The onsets rest on HSE06's gap, which is too narrow in such crystals, and leave out excitons, which lower a real edge and so take back much of that error, or reverse it. In our two tests, that gap lay 0.3 and 0.4 eV above the measured edge of absorption."], "caution": "The crystal's structure or ground state is in some doubt; see the notes after the results.", "values": {"refractive_index_at_long_wavelengths": 1.81, "electronic_permittivity": 3.28, "refractive_index_at_589_nm": 1.93, "refractive_index_at_589_nm_by_polarisation": {"at 50° from a": 1.57, "at 40° from a": 2.0, "at 23° from c": 2.16}, "birefringence_at_long_wavelengths": 0.374, "birefringence_at_589_nm": 0.593, "abbe_number": null, "onset_of_direct_absorption_at_1_per_μm_eV": 2.64, "onset_above_band_gap_eV": 0.38, "onset_of_direct_absorption_at_10_per_μm_eV": 2.68, "direct_absorption_at_589_nm_per_μm": 0, "efficiency_of_an_ideal_solar_cell_0.5_μm_thick_by_direct_absorption_percent": 6.4}, "structure": {"cell": {"a": 4.972, "b": 5.245, "c": 17.229, "alpha": 93.62, "beta": 89.08, "gamma": 102.09}, "sites": [["C", "2i", 0.0255, 0.3153, 0.2693], ["C", "2i", 0.0837, 0.8329, 0.9436], ["C", "2i", 0.0952, 1.0062, 0.0725], ["C", "2i", 0.1051, 0.9156, 0.683], ["C", "2i", 0.1133, 0.8282, 0.597], ["C", "2i", 0.1268, 0.6836, 0.87], ["C", "2i", 0.1695, 0.0479, 0.1548], ["C", "2i", 0.1718, 0.3021, 0.4334], ["C", "2i", 0.1865, 0.8333, 0.0186], ["C", "2i", 0.2971, 0.5325, 0.3854], ["C", "2i", 0.3114, 0.4459, 0.2994], ["H", "2i", 0.0183, 0.9345, 0.3088], ["H", "2i", 0.1056, 0.5404, 0.7277], ["H", "2i", 0.1605, 0.3661, 0.4947], ["H", "2i", 0.2032, 0.9943, 0.563], ["H", "2i", 0.1714, 0.6815, 0.3928], ["H", "2i", 0.249, 0.6886, 0.5892], ["H", "2i", 0.3112, 0.0012, 0.7052], ["H", "2i", 0.3047, 0.1591, 0.4298], ["H", "2i", 0.3976, 0.6096, 0.2645], ["H", "2i", 0.4123, 0.7132, 0.0905], ["H", "2i", 0.4442, 0.3044, 0.2922], ["H", "2i", 0.5027, 0.6261, 0.4065], ["O", "2i", 0.2649, 0.52, 0.8576], ["O", "2i", 0.3258, 0.9395, 0.1883], ["O", "2i", 0.3568, 0.6803, 0.036], ["N", "2i", 0.0307, 0.2325, 0.1868]], "relaxed_in": "r²SCAN+rVV10", "starting_structure": "a measured one from the Crystallography Open Database"}, "ground_state": {"method": "r²SCAN+rVV10", "program": "dft", "energy_above_hull_meV_per_atom": 147, "magnetic_order": "none"}, "notes_on_the_results": {"notes": ["Every transition is moved up by 0.75 eV, which makes the least direct gap 2.64 eV, as in HSE06. The band gap in HSE06 is 2.26 eV, and without phonons nothing is absorbed between the two.", "The transition across r²SCAN+rVV10's least direct gap, at Γ, is weak: its Kane energy 2|p|²/m is 0.40 eV, as a mean over polarisations. The first transition at that point whose mean Kane energy is 1 eV or more lies 2.28 eV higher. But absorption is strong just above that gap, so the transition across the least direct gap doesn't describe the edge.", "Some polarisation reaches 1 per μm at 2.64 eV, and each has done so by 3.71 eV. But they don't all reach it at once until 5.98 eV.", "Up to 10 eV, the mean ε₂, smoothed by 0.1 eV, has 5 peaks, of which the lowest in energy and the most prominent are 3.0 at 2.9 eV, 2.2 at 4.8 eV, 3.7 at 5.6 eV and 1.8 at 7.9 eV.", "The mean index rises by 0.2736 from 656 to 486 nm, for an Abbe number of 3.4, which doesn't count, since the crystal absorbs at or near those wavelengths.", "Sunlight (AM1.5G) offers 9.7 mA/cm² above the band gap of 2.26 eV, of which a film 500 nm thick on a mirror, with no reflection at its front, absorbs 3.6 by direct transitions. With only the radiative loss of a perfect absorber with that gap, a film's efficiency would be 6.4%. With so indirect a gap a real film also absorbs with a phonon's help, as silicon does, and could be far more efficient.", "The remaining notes are on the crystal's structure and ground state.", "Its volume ends 5% smaller than in the measured structure from which it began. The calculation leaves out thermal and zero-point expansion.", "In our tests on crystals of molecules, so narrow a gap in r²SCAN+rVV10 was typically 25 to 40% narrower than HSE06's, which may itself be too narrow."]}, "run_times": {"this_property": ["HSE06 single point with band energies (54 atoms, 30 k-points, bands at 6 k-points): 35 s on 32 vCPUs (AMD EPYC).", "r²SCAN+rVV10 single point with independent-particle optics (54 atoms, 48 k-points, 12-point k-mesh for the optics, 196 bands, k·p interpolation between the k-points): 40 s on 16 vCPUs (AMD EPYC).", "r²SCAN+rVV10 single point with independent-particle optics (54 atoms, 48 k-points, 1 k-point for the optics, 68 empty bands): 26 s on 16 vCPUs (AMD EPYC).", "Together these used 36 vCPU-minutes."]}}